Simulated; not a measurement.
{"formula": "BaSrH3Br", "space_group": "P3m1", "property": "spin–orbit splittings at the band edges", "method": {"name": "r²SCAN with spin–orbit coupling", "program": "dft", "known_error": "In our tests on 11 semiconductors with no atom heavier than tellurium, r²SCAN's split-off energies were typically 5% under the measured ones (in Carrier and Wei, arXiv:cond-mat/0403409), while its gaps are usually too narrow, and its spin splittings have had only one test against measurement (Sakano et al., arXiv:1205.3005)."}, "notes": ["The bands, and so the gap, were made self-consistent with spin–orbit coupling, with no atom moved.", "The remaining notes are on the crystal's structure and ground state.", "The gap in r²SCAN is typically 20 to 30% too narrow, by our tests."], "values": {"r²SCAN_gap_without_the_coupling_eV": 2.6, "r²SCAN_gap_with_the_coupling_eV": 2.6, "valence_top_at": "A", "conduction_bottom_at": "L", "valence_spin_splitting_meV": 0, "valence_spin_splitting_coefficient_α_eV_Å": "under 0.05", "conduction_spin_splitting_meV": 0, "conduction_spin_splitting_coefficient_α_eV_Å": "under 0.05"}, "structure": {"cell": {"a": 4.307, "c": 7.462}, "sites": [["Ba", "1a", 0, 0, 0], ["Sr", "1b", "1/3", "2/3", 0.3884], ["H", "1a", 0, 0, 0.3575], ["H", "1b", "1/3", "2/3", 0.061], ["H", "1c", "2/3", "1/3", 0.199], ["Br", "1c", "2/3", "1/3", 0.6834]], "relaxed_in": "r²SCAN", "starting_structure": "a calculated one from the Open Quantum Materials Database"}, "ground_state": {"method": "r²SCAN", "program": "dft", "energy_above_hull_meV_per_atom": 29, "magnetic_order": "none"}, "notes_on_the_results": {"notes": ["Without the coupling, neither edge is a threefold level that lies clear of the other bands, so no split-off energy is given.", "Spins at the valence edge: the band's two branches lie within 1 meV of each other. Near A they have no splitting that is linear in k, or one with a coefficient under 0.05 eV Å.", "Spins at the conduction edge: the band's two branches lie within 1 meV of each other. Near L they have no splitting that is linear in k, or one with a coefficient under 0.05 eV Å. The fit gives about 0.035, which is too small to be resolved here."]}, "run_times": {"this_property": ["r²SCAN+SOC single point with band energies (6 atoms, 81 k-points, with a search for the band edges over many further k-points): 14 s on 16 vCPUs (Intel Xeon)."]}}